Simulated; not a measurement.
{"material": "amorphous C₇₈Si₂₂ at 2.014 g/cm³", "nominal_atomic_percent": {"C": 78.0, "Si": 22.0}, "how_its_cells_were_made": "Learned potentials (NEPs) cooled 6 melts of about 100 atoms (starting temperature 3800 to 4200 K) at 34 to 540 K/ps, at the stated density. Of several coolings of each, the amorphous one of lowest energy was annealed by the learned potential PET-MAD. The amorphous ones were 5 from NEP89. VASP, in r²SCAN+rVV10 without spin, then relaxed each glass's atoms at 0 K. Springs hindered gas molecules from forming while it was hot. The density is an input. So fast a quench leaves far more dangling bonds than a real film has, and the composition may really crystallise or unmix.", "remarks": ["Some of these results are doubtful; see the notes after them."], "cell": "Number 2 of 5. One cell's values scatter about the glass's.", "atoms_in_the_cell": {"C": 78, "Si": 22}, "structure": {"method": "A learned potential's quench, last relaxed in r²SCAN+rVV10 by our DFT code.", "cubic_cell_side_angstrom": 10.863, "positions_angstrom": {"C": [[1.48, 7.32, 4.79], [8.04, 3.4, 5.61], [4.91, 8.73, 6.24], [8.18, 8.27, 9.24], [8.45, 0.35, 4.78], [5.47, 8.63, 7.44], [7.52, 2.68, 9.13], [7.44, 6.45, 2.93], [8.94, 10.34, 8.1], [8.52, 7.42, 10.39], [5.86, 1.91, 10.8], [9.65, 5.38, 0.28], [8.45, 9.13, 5.89], [7.38, 7.63, 3.81], [9.48, 0.47, 5.91], [7.45, 5.67, 5.08], [8.23, 1.48, 9.27], [10.79, 6.7, 9.42], [6.12, 0.49, 10.38], [5.08, 6.51, 9.96], [8.48, 0.71, 1.3], [4.11, 3.55, 1.66], [8.86, 0.89, 8.17], [0.8, 7.31, 6.04], [9.69, 6.54, 10.34], [1.43, 6.84, 3.59], [1.48, 5.28, 7.64], [5.79, 9.06, 1.6], [1.27, 2.46, 5.04], [3.54, 0.75, 1.75], [9.62, 1.57, 1.43], [8.09, 9.78, 4.68], [6.38, 2.97, 10.01], [6.76, 5.71, 8.26], [0.86, 6.5, 7.17], [7.35, 4.69, 7.48], [8.97, 1.47, 6.91], [8.31, 2.67, 6.79], [7.96, 3.96, 3.28], [7.88, 6.36, 1.62], [7.5, 7.11, 5.13], [5.56, 7.8, 10.45], [7.71, 7.39, 0.64], [2.87, 2.46, 9.93], [2.81, 5.43, 10.63], [9.65, 2.96, 1.6], [8.64, 3.95, 2.02], [3.74, 6.57, 10.37], [2.27, 9.59, 2.9], [7.63, 4.71, 6.05], [8.06, 2.9, 4.3], [0.12, 7.35, 8.2], [7.97, 1.43, 4.05], [8.66, 5.2, 1.28], [9.39, 9.95, 6.72], [4.43, 9.22, 1.42], [7.92, 7.87, 6.22], [5.89, 5.41, 9.37], [1.4, 3.33, 6.01], [1.92, 9.24, 0.06], [7.55, 5.27, 3.72], [4.28, 8.99, 5.11], [7.7, 3.35, 7.9], [1.48, 6.75, 2.27], [6.43, 8.17, 0.59], [2.5, 1.33, 2.61], [4.94, 0.06, 9.83], [3.11, 4.0, 2.47], [6.45, 9.81, 2.78], [0.74, 0.68, 0.1], [7.37, 9.05, 3.67], [8.51, 9.62, 9.22], [0.03, 0.75, 1.27], [1.82, 10.59, 10.67], [1.8, 3.98, 7.08], [1.51, 10.17, 6.05], [3.68, 10.14, 2.32], [5.59, 4.15, 9.94]], "Si": [[3.74, 8.46, 10.66], [3.87, 3.86, 10.66], [3.37, 0.82, 10.6], [7.12, 0.77, 2.5], [0.44, 0.68, 5.11], [2.7, 2.67, 3.78], [2.93, 0.3, 6.96], [1.36, 5.49, 9.42], [4.35, 9.7, 8.56], [4.85, 10.28, 3.85], [1.02, 0.22, 2.85], [0.21, 8.85, 6.89], [0.9, 2.34, 10.0], [2.21, 2.36, 8.12], [5.12, 1.96, 1.68], [7.09, 7.56, 7.85], [4.2, 1.35, 5.06], [2.43, 9.02, 4.72], [7.96, 0.13, 10.5], [1.45, 8.49, 1.64], [0.03, 3.98, 0.61], [1.96, 5.14, 1.46]]}}, "density": {"method": "It's an input.", "g_per_cm3": 2.01}, "pressure": {"method": "The static pressure at that density, in r²SCAN+rVV10 by our DFT code.", "known_error": "It was within 1.5 GPa of VASP's in 19 films. It depends on the quench, and isn't a prediction of a deposited film's stress.", "gpa": -4.4}, "thermal_conductivity": {"method": "Calculated by the harmonic theory of Allen and Feldman, in r²SCAN+rVV10 without spin, by our plane-wave PAW DFT code. That relaxed the cell's atoms again at its volume, to 0.003 eV/Å, and found its force constants by perturbation theory, at 500 eV and the k-point (¼, ¼, ¼). They were interpolated to 4×4×4 wavevectors. The long-ranged forces of the Born charges are left out in this cell, where the filled and empty levels at that k-point, which may be a defect's, lie within 0.5 eV, and the levels there are smeared by 0.05 eV. A mode's diffusivity sums its couplings to the others by the heat flux, and we gave that sum's delta function a Gaussian's standard deviation of 2.1 meV, which is four spacings of the lower half of the modes. The modes have Bose–Einstein statistics, and the structure is frozen at every temperature. Anharmonicity, the long free paths of sound waves, any electrons' heat and a film's interfaces are left out.", "known_error": "It failed its check, and can read far too low. For 17 films of silicon nitride, silicon and carbon at room temperature, it gave a median 0.7 of the measured value, and 0.4 to 1.0 for eight in ten. It told them apart no better than one constant does. Hydrogenated silicon came out at a third of the measured value, and a bulk diamond-like carbon at under a tenth. Three carbon films read 0.8 to 1.5 at room temperature, and 0.4 to 0.9 at 100 K.", "cautions": ["Some of these results are doubtful; see the notes after them."], "at_300_k_w_per_m_k": 1.09, "along_x_y_and_z_at_300_k_w_per_m_k": [0.653, 1.4, 1.22], "by_temperature_w_per_m_k": {"100 K": 0.398, "150 K": 0.637, "200 K": 0.829, "250 K": 0.976, "300 K": 1.09, "400 K": 1.24, "500 K": 1.34, "600 K": 1.4}, "notes_on_the_results": {"cautions": ["In this cell, halving or doubling the Gaussian changes the value at 100 K by 14%."]}}, "notes_on_the_results": {"remarks": ["1 of the 6 melts ended with crystallites or stacked layers, and is left out.", "The cells that count have small voids, as 2% of their volume lies over 2.5 Å from any atom."]}, "run_times": ["r²SCAN+rVV10 relaxation, perturbation theory and Allen–Feldman sums in our DFT code (100 atoms): 486 s on 16 vCPUs (AMD EPYC)."]}